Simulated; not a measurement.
{"formula": "Ba3GeSe4", "space_group": "Pmn2_1", "property": "Bader charges", "method": {"name": "r²SCAN+rVV10, with Bader's analysis of the density", "program": "our DFT code", "known_error": "In our tests on over 100 crystals, our DFT code's and VASP's mean charges of an element differed by 0.01 e in the median, and by about 0.3 e at most, in perchlorates, where our DFT code's match a calculation with all the electrons."}, "notes": ["Sites are numbered by element in the order of the structure's list, and are given only where an element's atoms differ by 0.05 e or more.", "A Bader charge is not an oxidation state: in a salt it's usually smaller, and in an alloy it also counts how the atoms share the space.", "Our own script averages the atoms' charges, and gives any maximum of the density on a bond between two like atoms of a non-metal or metalloid to those atoms.", "The remaining notes are on the crystal's structure and ground state.", "The gap in r²SCAN+rVV10 is typically 20 to 30% too narrow, by our tests."], "values": {"mean_charges_e": {"Ba": 1.44, "Ge": 0.67, "Se": -1.25}, "charges_of_unlike_sites_e": {"Se1": -1.16, "Se2": -1.16, "Se3": -1.34}, "mean_basin_volumes_Å3": {"Ba": 28.4, "Ge": 25.9, "Se": 40.6}}, "structure": {"cell": {"a": 12.84, "b": 6.528, "c": 6.527}, "sites": [["Ba", "2a", 0, 0.2437, 0], ["Ba", "4b", 0.25, 0.2484, 0.4942], ["Ge", "2a", 0, 0.7837, 0.4587], ["Se", "2a", 0, 0.1672, 0.4966], ["Se", "2a", 0, 0.7482, 0.0749], ["Se", "4b", 0.244, 0.7489, 0.4927]], "relaxed_in": "r²SCAN+rVV10", "starting_structure": "a calculated one from the Alexandria database"}, "ground_state": {"method": "r²SCAN+rVV10", "program": "our DFT code", "energy_above_hull_meV_per_atom": 90, "magnetic_order": "none"}, "run_times": {"this_property": ["Our DFT code, r²SCAN+rVV10 single point with Bader charges (16 atoms, 64 k-points): 60 s on 4 vCPUs (AMD EPYC)."]}}